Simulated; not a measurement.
{"formula": "CaYbAsCl", "space_group": "R3m", "property": "Bader charges", "method": {"name": "r²SCAN+rVV10, with Bader's analysis of the density", "program": "our DFT code", "known_error": "In our tests on over 100 crystals, our DFT code's and VASP's mean charges of an element differed by 0.01 e in the median, and by about 0.3 e at most, in perchlorates, where our DFT code's match a calculation with all the electrons."}, "notes": ["A Bader charge is not an oxidation state: in a salt it's usually smaller, and in an alloy it also counts how the atoms share the space.", "Our own script averages the atoms' charges, and gives any maximum of the density on a bond between two like atoms of a non-metal or metalloid to those atoms.", "Electrons between the atoms, as in an electride, count as an atom's unless the density has a maximum there.", "The values leave out spin–orbit coupling.", "The remaining notes are on the crystal's structure and ground state.", "r²SCAN binds trivalent Yb too weakly, by about 0.6 eV for each Yb atom beyond its usual error, and divalent YbCl₂ by 0.4, in our tests against measurement."], "caution": "The crystal's structure or ground state is in some doubt; see the notes after the results.", "structure": {"cell": {"a": 4.193, "c": 19.752}, "sites": [["Ca", "3a", 0, 0, 0], ["Yb", "3a", 0, 0, 0.4849], ["As", "3a", 0, 0, 0.744], ["Cl", "3a", 0, 0, 0.2413]], "relaxed_in": "r²SCAN+rVV10", "starting_structure": "a calculated one from the Open Quantum Materials Database"}, "values": {"mean_charges_e": {"Ca": 1.44, "Yb": 1.45, "As": -1.95, "Cl": -0.94}, "mean_basin_volumes_Å3": {"Ca": 14.4, "Yb": 17.6, "As": 37.3, "Cl": 31.0}}, "ground_state": {"method": "r²SCAN+rVV10", "program": "our DFT code", "energy_above_hull_meV_per_atom": 57, "magnetic_order": "none"}, "notes_on_the_results": {"notes": ["The remaining notes are on the crystal's structure and ground state.", "r²SCAN puts ytterbium's filled 4f states too high, which often closes a gap. In that functional the crystal's electrons nearly fill whole bands, so the real one may well be a semiconductor.", "Spin–orbit coupling takes the ground state's density of states at the Fermi level from 0.38 to 0.98 per eV per atom. So large a change may come from a sharp peak, and is then unreliable."]}, "run_times": {"this_property": ["Our DFT code, r²SCAN+rVV10 single point with Bader charges (4 atoms, 2,048 k-points): 78 s on 4 vCPUs (Intel Xeon)."]}}